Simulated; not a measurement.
{"material": "amorphous Zr₀.₉Ga₀.₁O₁.₉₅ on GaP", "family": "amorphous insulators on silicon, germanium and other cubic channels", "design": {"channel": "GaP", "host": "Zr", "guest": "Ga", "share": 0.1, "nitrogen": 0}, "what": "one cell of amorphous Zr₀.₉Ga₀.₁O₁.₉₅", "formula": "Ga4Zr31O68", "method": "Quenched from the melt with the learned potential PET-MAD, which also gave the vibrations, and relaxed with its cell in r²SCAN (our DFT code). The gap with vibrations is from one snapshot, so its difference from the gap at rest is noisy. A gap is at Γ. It passes over one filled level for every 20 anions, and up to as many empty ones that are spread over fewer than ten atoms. The optical permittivity is from r²SCAN in VASP.", "check_against_measurements": {"summary": "This method failed its check, against internal photoemission from one group on 12 channels and photoemission from seven groups on silicon. Between channels, a change in the insulator's conduction edge over the channel's valence edge was 0.68 eV off (root mean square), where 0.5 was allowed and predicting no change gives 0.70. A change of insulator was 0.69 eV off for electrons, against 0.64, and 0.87 for holes, against 0.92. Without silica, both were about twice as far off as predicting no change. Against internal photoemission, the conduction edges of insulators other than silica lay 0.5 eV too low on silicon, on average, and 0.5 eV too high on germanium. Barriers for holes were 0.7 eV too high on average, and Al₂O₃'s and HfO₂'s on silicon 0.9 to 2.3 eV too high. Nine of the alloy channels weren't compared, SiGe among them. The channel's gap, which the barrier for electrons subtracts, is unchecked, as are the density, the permittivity and the bonds.", "properties": {}}, "caveats": ["By our own rule, a cell is partly crystallised if its cations' strongest Bragg peak is over half a perfect crystal's. Glassy ones have 0.15 to 0.4 of it, and some lie between.", "The hybrid's gaps of these glasses can miss those of real films by about 2 eV either way. Silica's is 9.9 eV against a measured 8.9 (Afanas'ev and Stesmans, 2000)."], "quench_ps": 13.8, "partly_crystallised": false, "density_g_cm3": 5.075, "optical_permittivity_zz": 4.406, "gap_ev": {"r2scan": 4.113, "hse06": 5.18, "dielectric_dependent_pbe0": 5.728, "dielectric_dependent_pbe0_with_vibrations": 5.649}, "cations": {"Ga": {"anions_around": 4.5, "median_bond_angstrom": 1.883}, "Zr": {"anions_around": 6.516, "median_bond_angstrom": 2.128}}, "largest_force_left_ev_angstrom": 0.057, "structure_from_learned_potential": {"lattice_angstrom": [[11.11, 0.0, 0.0], [0.0, 11.11, 0.0], [0.0, 0.0, 11.11]], "sites_fractional": [["O", 0.7246, 0.2872, 0.0689], ["Zr", 0.3115, 0.3334, 0.539], ["Zr", 0.4088, 0.7581, 0.4764], ["O", 0.9776, 0.5953, 0.0308], ["Zr", 0.9608, 0.812, 0.4271], ["O", 0.4859, 0.1378, 0.2796], ["O", 0.1702, 0.3595, 0.1442], ["Zr", 0.1478, 0.9866, 0.0783], ["O", 0.421, 0.4028, 0.1542], ["O", 0.357, 0.8042, 0.0702], ["Zr", 0.9643, 0.7532, 0.9442], ["O", 0.9466, 0.3778, 0.0643], ["O", 0.0198, 0.075, 0.1705], ["O", 0.775, 0.7906, 0.4144], ["Zr", 0.6574, 0.6433, 0.4071], ["Zr", 0.6602, 0.9221, 0.5109], ["O", 0.0769, 0.4349, 0.8674], ["O", 0.8703, 0.6281, 0.819], ["Zr", 0.7208, 0.9298, 0.9365], ["O", 0.0816, 0.8179, 0.0737], ["O", 0.2337, 0.1856, 0.2553], ["Zr", 0.4055, 0.0614, 0.6156], ["O", 0.7265, 0.0411, 0.2939], ["O", 0.2176, 0.9215, 0.2428], ["O", 0.0315, 0.1916, 0.4348], ["O", 0.4403, 0.3667, 0.4047], ["O", 0.2747, 0.1417, 0.4846], ["O", 0.2242, 0.2563, 0.6934], ["O", 0.0657, 0.1058, 0.9513], ["O", 0.3297, 0.0567, 0.0867], ["Zr", 0.8878, 0.4524, 0.8945], ["Zr", 0.7639, 0.2681, 0.7298], ["Zr", 0.8473, 0.4306, 0.5021], ["O", 0.2648, 0.5575, 0.9226], ["O", 0.519, 0.5815, 0.0202], ["O", 0.4871, 0.5967, 0.3745], ["O", 0.5652, 0.6841, 0.5779], ["Zr", 0.183, 0.7431, 0.2262], ["O", 0.2488, 0.5898, 0.1481], ["Zr", 0.1927, 0.1189, 0.8127], ["O", 0.6691, 0.688, 0.2168], ["O", 0.7852, 0.0697, 0.0398], ["O", 0.3127, 0.4709, 0.647], ["O", 0.7219, 0.2985, 0.5395], ["O", 0.5016, 0.8995, 0.626], ["Zr", 0.3567, 0.5019, 0.2943], ["Ga", 0.3729, 0.6567, 0.9992], ["O", 0.9595, 0.805, 0.6149], ["O", 0.2144, 0.4137, 0.3903], ["Zr", 0.9139, 0.0707, 0.3306], ["Zr", 0.1234, 0.4927, 0.033], ["O", 0.0563, 0.9649, 0.4339], ["Zr", 0.801, 0.3956, 0.2044], ["Zr", 0.5569, 0.772, 0.7464], ["O", 0.7305, 0.8346, 0.6743], ["Zr", 0.4138, 0.9447, 0.9591], ["O", 0.564, 0.9414, 0.8511], ["O", 0.3574, 0.9344, 0.4541], ["Zr", 0.9237, 0.1898, 0.0381], ["Zr", 0.2331, 0.8182, 0.7497], ["O", 0.299, 0.7302, 0.6138], ["O", 0.2252, 0.9843, 0.6582], ["O", 0.5701, 0.0764, 0.5035], ["O", 0.9029, 0.8973, 0.2694], ["Zr", 0.8907, 0.9797, 0.6863], ["Zr", 0.0899, 0.3084, 0.3048], ["O", 0.3797, 0.0741, 0.7991], ["O", 0.6556, 0.7385, 0.8964], ["Ga", 0.6712, 0.6587, 0.0474], ["O", 0.0323, 0.0902, 0.6845], ["Zr", 0.6356, 0.1442, 0.152], ["Zr", 0.3307, 0.2499, 0.1005], ["O", 0.0469, 0.6954, 0.3296], ["Ga", 0.1223, 0.0787, 0.5375], ["Zr", 0.2766, 0.4075, 0.8091], ["Zr", 0.7246, 0.8636, 0.2255], ["O", 0.3939, 0.7746, 0.8425], ["O", 0.7305, 0.4855, 0.3579], ["O", 0.0945, 0.7444, 0.8236], ["O", 0.8989, 0.2362, 0.2326], ["Zr", 0.5723, 0.3962, 0.9858], ["O", 0.2917, 0.6859, 0.356], ["O", 0.9515, 0.4247, 0.3507], ["Zr", 0.5716, 0.2445, 0.4306], ["O", 0.757, 0.0856, 0.7493], ["O", 0.8322, 0.0045, 0.5099], ["O", 0.7443, 0.5076, 0.0478], ["O", 0.6931, 0.3916, 0.8382], ["Ga", 0.8419, 0.7006, 0.6749], ["O", 0.8032, 0.5989, 0.5489], ["O", 0.5973, 0.951, 0.0932], ["O", 0.5081, 0.2181, 0.0367], ["O", 0.5676, 0.8352, 0.3781], ["O", 0.2267, 0.9465, 0.9038], ["O", 0.4606, 0.2413, 0.5976], ["O", 0.6717, 0.2812, 0.2822], ["Zr", 0.3324, 0.0457, 0.3157], ["O", 0.8876, 0.3955, 0.6772], ["O", 0.4447, 0.3938, 0.8665], ["O", 0.8877, 0.9002, 0.8556], ["O", 0.8863, 0.2634, 0.8692], ["O", 0.7982, 0.8036, 0.0586], ["O", 0.2541, 0.2572, 0.9342]]}, "structure_after_r2scan": {"lattice_angstrom": [[11.382, 0.039, 0.132], [0.039, 11.294, -0.017], [0.132, -0.017, 10.68]], "sites_fractional": [["O", 0.7101, 0.2938, 0.0703], ["Zr", 0.2911, 0.3263, 0.5337], ["Zr", 0.4199, 0.7604, 0.4724], ["O", 0.9785, 0.5962, 0.0261], ["Zr", 0.9635, 0.8091, 0.4013], ["O", 0.4944, 0.136, 0.3052], ["O", 0.1901, 0.3791, 0.1279], ["Zr", 0.1468, 0.9976, 0.0819], ["O", 0.4333, 0.4002, 0.1624], ["O", 0.3617, 0.8037, 0.087], ["Zr", 0.9677, 0.7625, 0.95], ["O", 0.9579, 0.3617, 0.1036], ["O", 0.0466, 0.1314, 0.1755], ["O", 0.7839, 0.7919, 0.3933], ["Zr", 0.6613, 0.6499, 0.4001], ["Zr", 0.6611, 0.9369, 0.4978], ["O", 0.0855, 0.4365, 0.8788], ["O", 0.879, 0.6319, 0.8137], ["Zr", 0.7276, 0.9395, 0.9187], ["O", 0.09, 0.827, 0.0744], ["O", 0.253, 0.2081, 0.2563], ["Zr", 0.4045, 0.0546, 0.6164], ["O", 0.7122, 0.0257, 0.312], ["O", 0.2058, 0.9376, 0.2535], ["O", 0.0355, 0.1915, 0.4242], ["O", 0.4346, 0.3788, 0.4227], ["O", 0.2691, 0.1325, 0.4852], ["O", 0.2091, 0.2494, 0.6982], ["O", 0.037, 0.0704, 0.9417], ["O", 0.3355, 0.057, 0.0998], ["Zr", 0.9054, 0.4675, 0.8908], ["Zr", 0.763, 0.258, 0.7389], ["Zr", 0.8376, 0.4345, 0.5073], ["O", 0.2676, 0.5684, 0.912], ["O", 0.5215, 0.5724, 0.0008], ["O", 0.4926, 0.6054, 0.3581], ["O", 0.569, 0.6771, 0.5748], ["Zr", 0.2134, 0.76, 0.2257], ["O", 0.2705, 0.5994, 0.1461], ["Zr", 0.1796, 0.1022, 0.8099], ["O", 0.6763, 0.691, 0.1958], ["O", 0.781, 0.0711, 0.0392], ["O", 0.2991, 0.4562, 0.6548], ["O", 0.7182, 0.304, 0.5503], ["O", 0.5047, 0.895, 0.6143], ["Zr", 0.3623, 0.4995, 0.2986], ["Ga", 0.3801, 0.6573, 0.9989], ["O", 0.9529, 0.8015, 0.5964], ["O", 0.2069, 0.4098, 0.3828], ["Zr", 0.9058, 0.0761, 0.3418], ["Zr", 0.1377, 0.5213, 0.0407], ["O", 0.0398, 0.9633, 0.4474], ["Zr", 0.7972, 0.3874, 0.2065], ["Zr", 0.5589, 0.7731, 0.74], ["O", 0.7272, 0.8395, 0.6598], ["Zr", 0.4255, 0.9479, 0.9668], ["O", 0.5681, 0.9422, 0.845], ["O", 0.3683, 0.935, 0.4422], ["Zr", 0.92, 0.1849, 0.0366], ["Zr", 0.244, 0.8145, 0.7602], ["O", 0.3263, 0.7277, 0.6272], ["O", 0.2258, 0.9717, 0.6625], ["O", 0.5816, 0.0892, 0.5376], ["O", 0.9103, 0.9201, 0.254], ["Zr", 0.9045, 0.9725, 0.6714], ["Zr", 0.0895, 0.3032, 0.2748], ["O", 0.3804, 0.0656, 0.8023], ["O", 0.6647, 0.7414, 0.8898], ["Ga", 0.6687, 0.6449, 0.0297], ["O", 0.0339, 0.0906, 0.6798], ["Zr", 0.6432, 0.1471, 0.169], ["Zr", 0.3379, 0.253, 0.0843], ["O", 0.0596, 0.7019, 0.3018], ["Ga", 0.1193, 0.0814, 0.5263], ["Zr", 0.2583, 0.3904, 0.8177], ["Zr", 0.7258, 0.8661, 0.2108], ["O", 0.4056, 0.7797, 0.8567], ["O", 0.7337, 0.4928, 0.3524], ["O", 0.0967, 0.7522, 0.8195], ["O", 0.8443, 0.2023, 0.2256], ["Zr", 0.565, 0.3831, 0.9913], ["O", 0.2905, 0.6888, 0.3695], ["O", 0.9387, 0.3966, 0.3539], ["Zr", 0.5629, 0.2515, 0.4506], ["O", 0.7779, 0.077, 0.769], ["O", 0.8243, 0.0263, 0.513], ["O", 0.7529, 0.5013, 0.0242], ["O", 0.6382, 0.3418, 0.8236], ["Ga", 0.8378, 0.7092, 0.6716], ["O", 0.8007, 0.6048, 0.5447], ["O", 0.5982, 0.9494, 0.0904], ["O", 0.513, 0.204, 0.0491], ["O", 0.5768, 0.8302, 0.3736], ["O", 0.235, 0.9467, 0.9163], ["O", 0.435, 0.2341, 0.5989], ["O", 0.658, 0.29, 0.296], ["Zr", 0.3366, 0.0559, 0.3096], ["O", 0.8734, 0.4073, 0.6923], ["O", 0.4, 0.3612, 0.92], ["O", 0.8859, 0.8812, 0.833], ["O", 0.8794, 0.2832, 0.8821], ["O", 0.8147, 0.8237, 0.0488], ["O", 0.2224, 0.22, 0.9449]]}, "run_times": ["r²SCAN and HSE06 on the channel's crystal in our DFT code (8 atoms): 15 s on 16 vCPUs (AMD EPYC).", "melt, quench and vibrations of the glass with PET-MAD, 6 runs (103 atoms): 2,707 to 3,228 s each on 4 vCPUs (AMD EPYC).", "r²SCAN relaxation of the glass in our DFT code, 6 runs (103 atoms): 132 to 308 s each on 16 vCPUs (AMD EPYC).", "levels of the glass in our DFT code, once with HSE06 and twice with dielectric-dependent PBE0, 6 runs (103 atoms): 269 to 403 s each on 16 vCPUs (AMD EPYC, Intel Xeon).", "melt and quench of the insulator on the channel with PET-MAD, 10 runs (218 atoms): 753 to 1,411 s each on 16 vCPUs (AMD EPYC, Intel Xeon).", "r²SCAN relaxation of the stack in our DFT code, 10 runs (218 atoms): 116 to 218 s each on 16 vCPUs (AMD EPYC)."]}